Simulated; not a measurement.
{"guest": "C", "face": "MnP-type RhSi(011)", "about": "C in place of Si, from the face inwards. That bears on whether it gathers at the face of a growing film of RhSi, or is buried in it. The face was cut from the crystal with a = 5.57, b = 3.11, c = 6.39 Å, with Si outermost.", "method": "Plane-wave PAW DFT in VASP 6.6.1, with its usual datasets at 450 eV. rev-vdW-DF2 made the structures, from the proposals of the learned potential PET-MAD. RPBE, BEEF-vdW and r²SCAN+rVV10 are single points on those, with all lengths scaled to each one's own lattice. The face is an ideal one, in a small cell with no other defect, and energies are electronic unless they say otherwise. The slab is Rh32Si32, 9.8 Å thick with its lowest 20 atoms held, in a cell of 0.79 nm² by 23.6 Å. Its k-mesh is 3×3 for structures and 4×4 shifted for energies, which are extrapolated from a Gaussian smearing of 0.2 eV, and have a dipole correction. The slab's runs have no spin, and each state was tested for a magnet from one start in rev-vdW-DF2. Against rev-vdW-DF2's, lengths are +0.8% in RPBE, +0.5% in BEEF-vdW, -0.5% in r²SCAN+rVV10. The guest is counted from CH4 less 2 H2, in the gas, and the atom that it replaces from solid Si, which needn't be in equilibrium with this compound.", "search": "One Si atom was replaced in each of 4 of its planes. At each site, PET-MAD relaxed 32 starts up to 1.5 Å off the site, and DFT the lowest one or two that stayed within 2.4 Å of it and left the other atoms on theirs. Any structure in which whole planes of the film had slid was set aside, even if lower, since these values are for the unfaulted film. The guest may be lower between the atoms, on top of the face, or where a neighbour has filled the site, none of which is sought here, and nor is any barrier.", "known_errors": ["Our check against measurements, mostly quoted ones, had only lone atoms in pure metals, with no halogen and only two on a lattice site. It added the interstitials' zero-point energies. For the deepest H's energy against the enthalpy of solution in the bulk, in 14 cases (H), rev-vdW-DF2 was off by a mean 0.11 eV (24% of their mean size), and by 21% in the changes between them, which met our mark. The first figure is 42% in RPBE, 52% in BEEF-vdW and 23% in r²SCAN+rVV10. For the face's state against the deepest, beside the enthalpy of segregation, in 15 cases (C, S, Si and H), rev-vdW-DF2 was off by a mean 0.29 eV (23% of their mean size), and by 56% in the changes between them, which missed our mark. The first figure is 25% in RPBE, 25% in BEEF-vdW and 30% in r²SCAN+rVV10. Those on a lattice site were off by 0.70 eV (50%) and 0.75 eV (79%), against measurements that we had marked beforehand as weak.", "In random samples, the differences between a case's states and tops moved by a mean 0.01 eV (1% of their mean size) and at most 0.10 eV, in 174 cases, with two more k-points each way in rev-vdW-DF2. Lone atoms' formation energies then moved by a mean 0.01 eV (1% of their mean size) and at most 0.14 eV, in 171 cases. The Bader charges' grid wasn't tested.", "Our DFT code, a second code with its own datasets, differed on the energies between states and tops by a mean 0.02 eV (1% of their mean size) and at most 0.14 eV, in 122 cases, and in r²SCAN+rVV10 by a mean 0.02 eV (1% of their mean size) and at most 0.15 eV, in 122 cases. It didn't repeat the formation energies.", "On lattice sites, a larger slab moved those differences in rev-vdW-DF2 by a mean 0.11 eV (13% of their mean size) and at most 0.53 eV, in 18 cases, and the formation energies by a mean 0.09 eV (5% of their mean size) and at most 0.59 eV, in 20 cases.", "Between the atoms, a larger slab moved those differences in rev-vdW-DF2 by a mean 0.08 eV (4% of their mean size) and at most 0.37 eV, in 9 cases, and the formation energies by a mean 0.05 eV (4% of their mean size) and at most 0.20 eV, in 9 cases.", "With three times the starts, on the same potential, 1 of 119 states and 1 of 15 tops were new or over 0.05 eV lower."], "sites": [{"site_under_the_outermost_atoms_Å": 0.0, "the_guest_lies": "in the site", "formation_energy_eV": {"rev-vdW-DF2": 4.05, "RPBE": 4.36, "BEEF-vdW": 4.15, "r²SCAN+rVV10": 4.47, "range": "0.42 eV, 10% of their mean size", "signs": "agree"}, "energy_over_that_at_4.2_Å_eV": {"rev-vdW-DF2": -0.84, "RPBE": -0.95, "BEEF-vdW": -0.9, "r²SCAN+rVV10": -0.81, "range": "0.14 eV, 16% of their mean size", "signs": "agree"}, "in_rev-vdW-DF2": {"move_off_the_site_Å": 0.47, "height_over_the_clean_face's_outermost_atoms_Å": -0.22, "nearest_neighbours_Å": {"Rh": [2.0, 2.02, 2.03, 2.18]}, "bader_charge_e": -0.46, "largest_move_of_a_film_atom_Å": 0.73, "it_and_its_neighbours_Å": "C 0.00 0.00 -0.22; Rh 1.97 0.26 -0.47; Rh -0.30 1.94 -0.69; Rh -2.03 -0.04 -0.31; Rh 0.62 -2.04 -0.68"}}, {"site_under_the_outermost_atoms_Å": 1.4, "the_guest_lies": "beside or over the vacancy, rather than in it", "formation_energy_eV": {"rev-vdW-DF2": 4.64, "RPBE": 4.91, "BEEF-vdW": 4.65, "r²SCAN+rVV10": 4.89, "range": "0.27 eV, 6% of their mean size", "signs": "agree"}, "energy_over_that_at_4.2_Å_eV": {"rev-vdW-DF2": -0.25, "RPBE": -0.4, "BEEF-vdW": -0.4, "r²SCAN+rVV10": -0.39, "range": "0.15 eV, 42% of their mean size", "signs": "agree"}, "in_rev-vdW-DF2": {"move_off_the_site_Å": 0.88, "height_over_the_clean_face's_outermost_atoms_Å": -0.52, "nearest_neighbours_Å": {"Rh": [2.03, 2.11, 2.19], "Si": [2.12]}, "bader_charge_e": -0.73, "largest_move_of_a_film_atom_Å": 0.24, "it_and_its_neighbours_Å": "C 0.00 0.00 -0.52; Rh -1.97 -0.43 -0.70; Rh 0.32 -2.08 -0.53; Si 1.43 1.53 -0.19; Rh -0.79 2.04 -0.56"}}, {"site_under_the_outermost_atoms_Å": 2.6, "the_guest_lies": "in the site", "formation_energy_eV": {"rev-vdW-DF2": 4.47, "RPBE": 4.91, "BEEF-vdW": 4.7, "r²SCAN+rVV10": 4.9, "range": "0.44 eV, 9% of their mean size", "signs": "agree"}, "energy_over_that_at_4.2_Å_eV": {"rev-vdW-DF2": -0.41, "RPBE": -0.4, "BEEF-vdW": -0.35, "r²SCAN+rVV10": -0.38, "range": "0.06 eV, 16% of their mean size", "signs": "agree"}, "in_rev-vdW-DF2": {"move_off_the_site_Å": 0.57, "height_over_the_clean_face's_outermost_atoms_Å": -2.57, "nearest_neighbours_Å": {"Rh": [1.97, 2.0, 2.04, 2.04]}, "bader_charge_e": -0.45, "largest_move_of_a_film_atom_Å": 0.92, "it_and_its_neighbours_Å": "C 0.00 0.00 -2.57; Rh 0.70 1.39 -1.36; Rh 0.38 -1.81 -3.35; Rh -0.64 -0.95 -0.89; Rh -1.86 0.03 -3.41"}}, {"site_under_the_outermost_atoms_Å": 4.2, "the_guest_lies": "in the site", "formation_energy_eV": {"rev-vdW-DF2": 4.89, "RPBE": 5.31, "BEEF-vdW": 5.05, "r²SCAN+rVV10": 5.28, "range": "0.42 eV, 8% of their mean size", "signs": "agree"}, "in_rev-vdW-DF2": {"move_off_the_site_Å": 0.39, "height_over_the_clean_face's_outermost_atoms_Å": -4.4, "nearest_neighbours_Å": {"Rh": [2.09, 2.15, 2.21, 2.23, 2.32]}, "bader_charge_e": -0.52, "largest_move_of_a_film_atom_Å": 0.2, "it_and_its_neighbours_Å": "C 0.00 0.00 -4.40; Rh 1.82 0.34 -3.43; Rh 0.86 1.13 -6.02; Rh -0.42 -1.30 -6.13; Rh -0.43 2.05 -3.63; Rh 0.55 -2.11 -3.59"}}], "run_times": ["rev-vdW-DF2 single points on a crystal at several volumes in VASP, 2 runs (2 to 8 atoms): 395 to 872 s each on 16 vCPUs (AMD EPYC).", "RPBE single points on a crystal at several volumes in VASP, 2 runs (2 to 8 atoms): 23 to 295 s each on 16 vCPUs (AMD EPYC).", "BEEF-vdW single points on a crystal at several volumes in VASP, 2 runs (2 to 8 atoms): 395 to 846 s each on 16 vCPUs (AMD EPYC).", "r²SCAN+rVV10 single points on a crystal at several volumes in VASP, 2 runs (2 to 8 atoms): 367 to 819 s each on 16 vCPUs (AMD EPYC).", "a search with the learned potential PET-MAD, 5 runs (64 atoms): 43 to 114 s each on 16 vCPUs (AMD EPYC, Intel Xeon).", "rev-vdW-DF2 relaxation of a slab in VASP, with the learned potential PET-MAD choosing the steps, 7 runs (64 atoms): 979 to 1,980 s each on 16 vCPUs (AMD EPYC, Intel Xeon).", "rev-vdW-DF2 single point on a slab in VASP, with Bader's charges by critic2, 5 runs (64 atoms): 610 to 755 s each on 16 vCPUs (AMD EPYC, Intel Xeon).", "RPBE, BEEF-vdW and r²SCAN+rVV10 single points on a slab in VASP, 5 runs (64 atoms): 2,163 to 5,448 s each on 16 vCPUs (AMD EPYC, Intel Xeon).", "rev-vdW-DF2 test for spin in VASP, 5 runs (64 atoms): 1,521 to 1,878 s each on 16 vCPUs (AMD EPYC).", "rev-vdW-DF2 relaxation of a molecule, and its single points in four functionals, in VASP, 2 runs (2 to 5 atoms): 132 to 153 s each on 16 vCPUs (AMD EPYC)."]}